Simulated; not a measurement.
{"formula": "C24H10Cl4N2", "space_group": "C2/c", "property": "relaxed structure and formation energy", "method": {"name": "r²SCAN+rVV10", "program": "dft", "known_error": "On molecular and organic crystals with hydrogen in our tests, none with a Hubbard U, it put 14 formation energies 0.1 eV per atom below their measured enthalpies, and made volumes 5% too small, on average. Its competing phases and elements may have used any of our builds. Put on one zero, their energies agreed within 0.13 meV per atom in nine of ten, but about one magnetic run in fifty ended in another state."}, "notes": ["A learned potential took the relaxation's first steps, and DFT finished it. No distortion of lower symmetry was looked for, except any that an order of spins or orbitals brings, so the crystal may be unstable against one.", "The hull is built from a list of measured and predicted phases of these elements, in the same method. Most of those were relaxed by a learned potential and then loosely by DFT, which in a few left the potential's cell as it was.", "The formation energy leaves out zero-point energy, which matters with so much hydrogen.", "The cohesive energy is relative to free atoms, and not to free molecules.", "An organic compound can lie far above the hull and still keep, since its bonds change only over high barriers.", "The groups are judged by their atoms' distances, and leave out bonds to metals.", "A label such as C1 counts that element's sites, in the structure's order.", "The formation energy is relative to graphite, H₂ molecules, N₂ molecules and Cl₂ molecules.", "Our list of phases has no other structure of this formula, so none was compared."], "caution": "Some of these results are doubtful; see the notes after them.", "values": {"formation_energy_eV_per_atom": 0.047, "energy_above_hull_meV_per_atom": 323, "cohesive_energy_eV_per_atom": 5.53, "band_gap_eV": 1.74, "gap_is_direct": true, "least_direct_gap_eV": 1.74, "density_g_per_cm3": 1.68, "volume_Å3_per_atom": 11.58, "magnetic_order": "none", "covalent_groups_of_non_metals_per_formula_unit": {"C8Cl4N2": 1, "C16H10": 1}, "dimensions_of_bonding": 0, "is_polar": false, "nearest_neighbours_Å": {"C–H": 1.08, "C–N": 1.16, "C–C": 1.36, "C–Cl": 1.7}, "neighbours": {"C1, C2 and C4": "2 C at 1.40 to 1.41 Å (119 to 121° apart) and 1 Cl at 1.70 Å", "C3, C9, C12 and C13": "3 C at 1.40 to 1.43 Å", "C5": "1 N at 1.16 Å and 1 C at 1.42 Å (N–C–C 178°)", "C6, C7, C8, C10 and C11": "1 H at 1.08 to 1.09 Å and 2 C at 1.36 to 1.43 Å (C–C–C 120 to 121°)", "H1, H2, H3, H4 and H5": "1 C at 1.08 to 1.09 Å", "N": "1 C at 1.16 Å", "Cl1, Cl2 and Cl3": "1 C at 1.70 Å"}, "lowest_mixture_of_other_formulas": [{"formula": "C", "share_of_atoms": 0.6}, {"formula": "NH4(HCl)3Cl", "space_group": "R3c", "share_of_atoms": 0.2, "formation_energy_eV_per_atom": -0.674, "structure_is_by_analogy": true}, {"formula": "NH4Cl", "space_group": "P-43m", "share_of_atoms": 0.2, "formation_energy_eV_per_atom": -0.706, "structure_is_from": "the Materials Project"}], "energy_above_that_mixture_meV_per_atom": 323}, "structure": {"cell": {"a": 11.682, "b": 15.601, "c": 10.491, "beta": 104.28}, "sites": [["C", "4e", 0, 0.1481, 0.25], ["C", "4e", 0, 0.3284, 0.25], ["C", "8f", 0.0437, 0.1928, 0.1563], ["C", "8f", 0.0452, 0.283, 0.1586], ["C", "8f", 0.0861, 0.1487, 0.059], ["C", "8f", 0.1473, 0.2826, 0.7379], ["C", "8f", 0.1534, 0.3715, 0.7342], ["C", "8f", 0.1809, 0.1413, 0.6462], ["C", "8f", 0.1851, 0.2329, 0.645], ["C", "8f", 0.1963, 0.413, 0.6385], ["C", "8f", 0.2186, 0.0941, 0.5556], ["C", "8f", 0.23, 0.2747, 0.5469], ["C", "8f", 0.2352, 0.3658, 0.5436], ["H", "8f", 0.1142, 0.2505, 0.8132], ["H", "8f", 0.125, 0.409, 0.8078], ["H", "8f", 0.1465, 0.1106, 0.7218], ["H", "8f", 0.201, 0.4825, 0.6368], ["H", "8f", 0.2134, 0.0246, 0.5563], ["N", "8f", 0.1201, 0.1147, 0.9774], ["Cl", "4e", 0, 0.039, 0.25], ["Cl", "4e", 0, 0.4376, 0.25], ["Cl", "8f", 0.1045, 0.3363, 0.0488]], "relaxed_in": "r²SCAN+rVV10", "before_relaxation": {"source": "a measured one from the Crystallography Open Database", "space_group": "C2/c", "cell": {"a": 12.032, "b": 15.808, "c": 10.673, "beta": 103.66}, "sites": [["C", "4e", 0, 0.1493, 0.25], ["C", "4e", 0, 0.3261, 0.25], ["C", "8f", 0.0429, 0.1934, 0.1584], ["C", "8f", 0.0441, 0.2817, 0.1601], ["C", "8f", 0.086, 0.1487, 0.0611], ["C", "8f", 0.1495, 0.2842, 0.734], ["C", "8f", 0.1552, 0.3712, 0.7296], ["C", "8f", 0.1816, 0.1436, 0.6444], ["C", "8f", 0.1862, 0.2343, 0.6433], ["C", "8f", 0.1975, 0.4112, 0.6358], ["C", "8f", 0.2181, 0.0973, 0.5565], ["C", "8f", 0.2303, 0.2747, 0.5466], ["C", "8f", 0.2361, 0.3645, 0.5421], ["H", "8f", 0.1202, 0.2578, 0.7994], ["H", "8f", 0.1298, 0.4039, 0.7921], ["H", "8f", 0.1522, 0.1158, 0.7086], ["H", "8f", 0.2005, 0.4713, 0.6344], ["H", "8f", 0.2134, 0.0374, 0.5598], ["N", "8f", 0.1195, 0.1152, 0.9837], ["Cl", "4e", 0, 0.0414, 0.25], ["Cl", "4e", 0, 0.4345, 0.25], ["Cl", "8f", 0.1018, 0.3347, 0.0512]]}}, "measured": ["Measured at an unlisted temperature: a = 12.032 Å, b = 15.808 Å, c = 10.673 Å and β = 103.66° (Britton, Acta Crystallographica E, 2005; COD 2207420). The relaxed volume is 6.1% smaller. In the measured cell, the relaxed fractional coordinates put every atom but H within 0.07 Å of its measured place, and every H within 0.22 Å. A measured place of H is often rough, above all where it was found with X-rays, which hardly see H and put it too near the atom that it is bonded to. One C atom's nearest N in the measured crystal lies at 1.13 Å, and in the relaxed one those two lie 1.16 Å apart. Either the calculation or the measurement may be at fault, since published coordinates are often much less sure than the cell."], "notes_on_the_results": {"notes": ["Its volume ends 6% smaller than in the measured structure from which it began. The calculation leaves out thermal and zero-point expansion.", "The strongest bonds, judged by their lengths, form separate C₁₆H₁₀ and C₈N₂Cl₄ groups, and the shortest contact between those is H–N at 2.48 Å. Between atoms other than H it is C–C at 3.29 Å.", "No moments survive from a start with parallel spins.", "The band gap is direct, at Γ. The conduction bands are as low at the zone-boundary point k = (0, 1, 0), to within 0.01 eV. Here k is in the reciprocal axes of the conventional cell.", "In our tests on crystals of molecules, so narrow a gap in r²SCAN+rVV10 was typically 25 to 40% narrower than HSE06's, which may itself be too narrow."]}, "run_times": {"relaxation_and_ground_state": ["The learned potential PET-MAD, first guess at the structure, which DFT may not use (80 atoms): 50 s on 4 vCPUs (AMD EPYC).", "r²SCAN+rVV10 single point (80 atoms, 12 k-points, spin-polarised): 12 s on 16 vCPUs (AMD EPYC).", "r²SCAN+rVV10 relaxation, 3 runs (80 atoms): from 22 s (12 k-points, 11 steps) to 51 s (45 k-points, 2 steps) on 16 vCPUs, summing to 1.8 min.", "r²SCAN+rVV10 single point with band energies, 2 runs (80 atoms, 12 k-points): 19 s (bands at 20 k-points) and 26 s (bands at 57 k-points) on 16 vCPUs.", "Together these used 48 vCPU-minutes."]}}